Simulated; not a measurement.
{"formula": "NiS6F2", "space_group": "C2/m", "property": "effective masses", "method": {"name": "r²SCAN+rVV10 without spin–orbit coupling or phonons, as the bare bands' conductivity masses, averaged over each edge's carriers at 300 K", "program": "The DFT code and BoltzTraP2 26.3.1", "known_error": "We have no test on the edges of a gap that may lie between d levels, whose masses depend strongly on the functional."}, "notes": ["A carrier's mass is the harmonic mean over directions.", "The distance to the next band is the least at one k-point, among the states within 0.1 eV of the edge.", "Coordinates of k are in the reciprocal axes of the conventional cell.", "The remaining notes are on the crystal's structure and ground state.", "The gap in r²SCAN+rVV10 is typically 20 to 30% too narrow, by our tests."], "caution": "Some of these results are doubtful; see the notes after them.", "structure": {"cell": {"a": 7.801, "b": 11.214, "c": 4.044, "beta": 108.67}, "sites": [["Ni", "2a", 0, 0, 0], ["S", "4i", 0.2446, 0, 0.4552], ["S", "8j", 0.1214, 0.3534, 0.6883], ["F", "4g", 0, 0.1592, 0]], "relaxed_in": "r²SCAN+rVV10", "starting_structure": "a calculated one from the Open Quantum Materials Database"}, "values": {"electron_mass_mₑ": 1.4, "electron_masses_by_direction_mₑ": {"at 13° from the normal to the bc plane": 0.66, "along b": 1.7, "at 13° from c": 8.1}, "electron_density_of_states_mass_mₑ": 2.1, "effective_density_of_conduction_states_at_300_K_per_cm3": 7.5e+19, "conduction_bottom_at": "zone-boundary point k = (1, 0, −0.5)", "distance_to_the_next_conduction_band_eV": 0.7, "hole_mass_mₑ": 1.5, "hole_masses_by_direction_mₑ": {"at 3° from [10−1]": 0.83, "at 20° from the normal to the ab plane": 2.0, "along b": 4.3}, "hole_density_of_states_mass_mₑ": 3.0, "effective_density_of_valence_states_at_300_K_per_cm3": 1.3e+20, "valence_top_at": "zone-boundary point k = (0.5, 0.5, −0.5)", "distance_to_the_next_valence_band_eV": 0.26}, "ground_state": {"method": "r²SCAN+rVV10", "program": "dft", "energy_above_hull_meV_per_atom": 211, "magnetic_order": "none"}, "notes_on_the_results": {"notes": ["HSE06 puts the conduction bottom near k = (0, 1, 0.14), so the electrons' masses may differ from these.", "The gap of these bands, 1.16 eV, is well under HSE06's with spin–orbit coupling, 2.59, but HSE06 can overstate the gaps of such compounds, so either may be the nearer.", "The remaining notes are on the crystal's structure and ground state.", "The crystal's relaxation began in space group P-1 with 9 atoms in the primitive cell, and ended within 0.03 Å of the higher symmetry of space group C2/m."]}, "run_times": {"this_property": ["r²SCAN+rVV10 single point with band energies, 5 runs (9 atoms, 60 k-points): from 5 s (bands at 273 k-points) to 9 s (bands at 303 k-points) on 16 vCPUs (AMD EPYC), summing to 38 s.", "BoltzTraP2, band interpolation and Boltzmann transport (9 atoms, 4 bands, 720 irreducible k-points): 12 s on 4 vCPUs (Intel Xeon).", "Together these used 11 vCPU-minutes."]}}